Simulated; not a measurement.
{"material": "A monolayer of GeS, of SnS's type, at +4% strain along y (with x held)", "series": ["A monolayer of GeS: the strain along y (with x held) changes"], "method": "Plane-wave PAW DFT in VASP, with static nuclei and a dipole correction, for a free-standing layer. It's relaxed in r²SCAN+rVV10 at 600 eV and 10×10 k-points, and everything is relaxed again in each of r²SCAN, PBEsol and LDA. The strain is from each method's own relaxed lattice (positive is tensile), and is held. No larger cell was tried, so an antipolar or other form could lie lower. HSE06 gives single points on the r²SCAN+rVV10 structures, at 350 eV and 8×8 k-points. Levels are generalised Kohn–Sham ones, on the mesh and the lines of symmetry, or for HSE06 on its mesh and at the main method's edges and valleys. Spin–orbit coupling is left out unless it's named, and starts with spin were tried in r²SCAN+rVV10. The layer's type of structure is assumed, and it may never have been made in that form. The polar form is tested by shaking it and relaxing it again without symmetry, in one cell. A reversal is the same in every cell, on the polar form's lattice. Its path is a climbing-image elastic band without symmetry, by way of the lowest of several forms that lie midway between the polarities. Any other of those that lies under that band's top gets a band too, and the lowest top, to within 1%, is the barrier. It's tested for a lower way beside it, by its curvatures or, if it's a midway form, by a shake. HSE06's barrier is only the highest of its energies at the summits and wells of r²SCAN+rVV10's path, and not its own saddle's. Real layers switch by nuclei and moving walls, so the barrier gives no coercive field or Curie temperature. The FFT grids are set by hand, so that compared runs share them, and VASP warns wherever one is under its accurate size.", "definitions": "The layer has two puckered planes, in a rectangular cell of 4 atoms. Its polar shift is the metals' along x (armchair), against the chalcogens that they face across the layer. The polarisation is the dipole per area, from Berry phases on the straight way from no shift, and the effective charge is a metal's share of that dipole over the shift. The barrier is the top of the path over the polar form, with that form's lattice held.", "known_errors": ["Against measurements, r²SCAN+rVV10's mean absolute error, as a share of their mean, is 0.4% for lattice constants (16 values; 8% in changes between like cases, with 15 of 16 the right way; mark met); 21% for polar displacements in the types of NbOI₂ and CuInP₂S₆ (8 values, mostly too low; 33% in changes between like cases, with 5 of 5 the right way; mark missed); 5% for the metals' pairing in NbOI₂'s type (3 values, mostly too high; 16% in changes between like cases, with 3 of 3 the right way; mark met); and it's right on whether one cell is polar, antipolar or centred for 17 of 17 compounds (mark met). The marks are our own, and were set beforehand. Nearly all those measurements are of bulk crystals, and some at room temperature. They don't include the lattices of SnS, SnSe, GeS or GeSe, on which the methods differ far more.", "Polarisations and barriers weren't checked against measurements. In an early sample of these monolayers, r²SCAN+rVV10's barriers differ from the RPA's by 4.6% (4 cases, mostly above, and 8% at worst). A barrier depends steeply on the lattice. Repeats with other shakes and four times the search found no lower form, and moved the relaxed barriers by up to 0.2 meV a cell in SnS, GeSe and In₂Se₃, and 2.5 meV (0.9%) in CuInP₂S₆.", "In an early sample, Quantum ESPRESSO differs from VASP by 0.1% (2 cases, mostly below, and 0.8% at worst) in the polarisation, and 3.0% (2 cases, and 47% at worst) in the barrier. Each such percentage is the sum of the differences' sizes over the sum of the values'. A later case can differ by more than the sample's worst.", "Band edges and gaps weren't checked against measurements. These methods' gaps, HSE06's included, are usually under a free layer's quasiparticle gap."], "doubts": ["Some of these results are doubtful; see the notes after them."], "verdict": {"r²SCAN+rVV10": "The polar form is a local minimum.", "r²SCAN": "The polar form is a local minimum.", "PBEsol": "The polar form is a local minimum.", "LDA": "The polar form is a local minimum.", "methods_agree_on_whether_it_has_a_stable_polar_form": "yes"}, "form_relaxed_from_a_polar_start": {"r²SCAN+rVV10": {"lattice_A": [4.596, 3.676], "thickness_A": 2.58, "polar_shift_A": 0.707}, "r²SCAN": {"lattice_A": [4.69, 3.677], "thickness_A": 2.58, "polar_shift_A": 0.759}, "PBEsol": {"lattice_A": [4.031, 3.886], "thickness_A": 2.4, "polar_shift_A": 0.369}, "LDA": {"lattice_A": [3.965, 3.864], "thickness_A": 2.39, "polar_shift_A": 0.341}, "r²SCAN+rVV10_bonds_A": ["Ge: 1 S at 2.39, 2 S at 2.45, 2 S at 3.53"], "tension_along_x_and_y_N_per_m": {"r²SCAN+rVV10": [0.69, 1.82], "r²SCAN": [0.6, 1.76], "PBEsol": [0.92, 1.96], "LDA": [1.02, 2.13]}, "polarisation_pC_per_m": {"r²SCAN+rVV10": 509.0, "r²SCAN": 518.0, "PBEsol": 336.0, "LDA": 328.0, "HSE06": 506.0}, "effective_charge_e": {"r²SCAN+rVV10": 3.8, "r²SCAN": 3.7, "PBEsol": 4.4, "LDA": 4.6, "HSE06": 3.8}, "gap_eV": {"r²SCAN+rVV10": 2.127, "r²SCAN": 2.191, "PBEsol": 1.48, "PBEsol with spin–orbit coupling": 1.475, "LDA": 1.395, "HSE06": 2.563}, "valence_and_conduction_edges_against_the_vacuum_above_eV": {"r²SCAN+rVV10": [-5.356, -3.228], "r²SCAN": [-5.372, -3.181], "PBEsol": [-4.966, -3.486], "PBEsol with spin–orbit coupling": [-4.966, -3.491], "LDA": [-5.061, -3.666], "HSE06": [-5.576, -3.012]}, "their_places": {"r²SCAN+rVV10": ["Γ", "0.77 of the way from Γ to Y"], "PBEsol with spin–orbit coupling": ["0.75 of the way from Γ to X", "0.80 of the way from Γ to X"], "HSE06": ["Γ", "0.77 of the way from Γ to Y"]}}, "other_forms'_energies_on_that_lattice_meV_per_cell": {"with no polar shift": {"r²SCAN+rVV10": 811.3, "r²SCAN": 938.66, "PBEsol": 98.82, "LDA": 80.27, "HSE06": 765.89}, "with the shift turned along y": {"r²SCAN+rVV10": 756.0, "r²SCAN": 869.47, "PBEsol": 58.32, "LDA": 38.71}, "with the cell's two metals shifted opposite ways": {"r²SCAN+rVV10": 226.8, "r²SCAN": 223.9, "PBEsol": 84.66, "LDA": 77.17}, "relaxed from a start with the two planes slid opposite ways, and the metals close together between the chalcogens": {"r²SCAN+rVV10": 3.32, "r²SCAN": 15.76, "PBEsol": 145.2, "LDA": 202.44}}, "reversal_with_the_lattice_held": {"barrier_meV_per_cell": {"r²SCAN+rVV10": 537.93, "r²SCAN": 612.27, "PBEsol": 58.32, "LDA": 38.71, "HSE06": 514.06}, "methods_agree_that_the_top_is_above_the_polar_form": "yes", "route": {"r²SCAN+rVV10": "By the form with the cell's two metals shifted opposite ways, with a top on each side of that.", "r²SCAN": "By the form with the cell's two metals shifted opposite ways, with a top on each side of that.", "PBEsol": "By the form with the shift turned along y, which is its top to within 0.5 meV.", "LDA": "By the form with the shift turned along y, which is its top to within 0.5 meV."}, "r²SCAN+rVV10_path": {"note": "The second half is the first one's image.", "distance_over_all_atoms_A": [0.0, 0.21, 0.44, 0.72, 1.21, 1.51], "energy_meV_per_cell": [0.0, 89.1, 343.8, 537.9, 253.9, 226.8], "polar_shift_A": [0.71, 0.61, 0.46, 0.26, 0.02, 0.0], "bonds_at_the_top_A": ["Ge: 1 S at 2.32, 1 S at 2.64, 1 S at 2.76, 1 S at 3.18, 1 S at 3.28", "Ge: 1 S at 2.35, 1 S at 2.50, 1 S at 2.51, 1 S at 3.43, 1 S at 3.44"], "largest_force_left_at_the_top_eV_per_A": 0.011}}, "r²SCAN+rVV10_structure_relaxed_from_a_polar_start": {"cell_A": [[4.596, 0.0, 0.0], [0.0, 3.6763, 0.0], [0.0, 0.0, 17.0]], "fractional_positions": {"Ge": "0.1223 0.0000 0.5758; 0.6223 0.5000 0.4242", "S": "0.4686 0.5000 0.5587; 0.9686 0.0000 0.4413"}}, "notes_on_the_results": {"doubts": ["In LDA the form with slid planes has little or no gap, so its energy depends more on the k-mesh."]}, "run_times": ["r²SCAN+rVV10 relaxation in VASP (4 atoms): 582 s on 32 vCPUs (AMD EPYC).", "r²SCAN+rVV10 relaxation in VASP, 8 runs (4 atoms): 236 to 952 s each on 16 vCPUs (AMD EPYC, Intel Xeon).", "r²SCAN+rVV10 single point and bands in VASP (4 atoms): 193 s on 32 vCPUs (Intel Xeon).", "r²SCAN+rVV10 elastic band in VASP, 2 runs (4 atoms): 1,067 to 1,817 s each on 32 vCPUs (AMD EPYC).", "r²SCAN+rVV10 Berry phases in VASP (4 atoms): 875 s on 32 vCPUs (Intel Xeon).", "r²SCAN relaxation in VASP, 8 runs (4 atoms): 210 to 818 s each on 16 vCPUs (AMD EPYC, Intel Xeon).", "r²SCAN single point and bands in VASP (4 atoms): 167 s on 32 vCPUs (AMD EPYC).", "r²SCAN elastic band in VASP, 2 runs (4 atoms): 678 to 1,805 s each on 32 vCPUs (AMD EPYC).", "r²SCAN Berry phases in VASP (4 atoms): 298 s on 32 vCPUs (AMD EPYC).", "PBEsol relaxation in VASP, 6 runs (4 atoms): 132 to 556 s each on 8 vCPUs (AMD EPYC, Intel Xeon).", "PBEsol single point and bands in VASP (4 atoms): 80 s on 16 vCPUs (Intel Xeon).", "PBEsol single point and bands with spin–orbit coupling in VASP (4 atoms): 334 s on 32 vCPUs (AMD EPYC).", "PBEsol relaxation in VASP, 2 runs (4 atoms): 325 to 555 s each on 16 vCPUs (AMD EPYC).", "PBEsol elastic band in VASP (4 atoms): 224 s on 32 vCPUs (AMD EPYC).", "PBEsol Berry phases in VASP (4 atoms): 286 s on 16 vCPUs (AMD EPYC).", "LDA relaxation in VASP, 6 runs (4 atoms): 132 to 418 s each on 8 vCPUs (AMD EPYC, Intel Xeon).", "LDA single point and bands in VASP (4 atoms): 103 s on 16 vCPUs (AMD EPYC).", "LDA relaxation in VASP, 2 runs (4 atoms): 276 to 503 s each on 16 vCPUs (AMD EPYC).", "LDA elastic band in VASP (4 atoms): 519 s on 32 vCPUs (AMD EPYC).", "LDA Berry phases in VASP (4 atoms): 263 s on 16 vCPUs (AMD EPYC).", "HSE06 single point in VASP, 4 runs (4 atoms): 698 to 1,113 s each on 32 vCPUs (AMD EPYC, Intel Xeon).", "r²SCAN+rVV10 single points with spin in VASP, 2 runs (4 atoms): 517 to 1,372 s each on 16 vCPUs (AMD EPYC).", "HSE06 Berry phases in VASP (4 atoms): 1,401 s on 16 vCPUs (AMD EPYC)."]}